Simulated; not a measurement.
{"material": "amorphous Ta₆₁Hf₃₉ oxide", "family": "amorphous high-κ oxides", "design": {"base": "Ta", "second": "Hf", "second_percent": 39, "third": null, "third_percent": 0, "fourth": null, "fourth_percent": 0, "nitrogen": 0}, "nominal_atomic_percent": {"Hf": 11.8, "O": 69.74, "Ta": 18.46}, "method": "One cell of this glass, which learned potentials quenched from the melt and DFT then relaxed. One cell's values scatter about the glass's. Springs kept the hot anions from pairing. So fast a quench leaves more disorder than a real glass has, and the composition may really crystallise or unmix. VASP then calculated the cells in r²SCAN+rVV10 at one k-point, without spin. A cell counts as relaxed if no force is over 0.15 eV/Å. A learned potential proposes how the ions follow a strain or a field, and directions in which it slides are pinned. That can leave one cell's modulus a fifth too high. The moduli are Voigt's averages, an upper bound. Neighbours are counted within 1.32 times the cation's usual distance to its three nearest anions, and their means are over the cations. The mean bond length averages each kind of bond's median. The formation energy is from the elements' crystals and molecules, whose runs had their own cutoff and k-meshes, with no correction. The electrons' responses are plain r²SCAN's. The spectrum is of independent electrons on a finer mesh, with the empty bands raised by HSE06's shift. Tauc's line is fitted where α is 30,000 to 200,000 per cm, and no gap is given where it ends well below the cells' lowest transitions. The index is at 633 nm, from ε∞ in a finite field, with that spectrum's dispersion.", "check_against_measurements": {"summary": "Against measurements on dense films and bulk glasses of oxides and oxynitrides, this method's mean error, and its root-mean-square error in a change, were: density 1% low and 5% (45 cases); Young's modulus 18% low and 21% (29 cases); index 1% high and 3% (34 cases); dielectric constant κ 3% low and 37% (76 cases); Tauc gap 13% low and 23% (31 cases, and 1 with no value). Over amorphous materials of all sorts, they were 1% high and 2% for 50 bond lengths, and 1% high and 13% for 53 coordination numbers. No formation energy or thermal conductivity was compared.", "properties": {"density": {"bar": "met", "least_change_taken_as_resolved": "12%"}, "Young's modulus": {"bar": "missed, with an error in a change of 21% (23% among films), against a bar of 11% and 64% for predicting no change", "least_change_taken_as_resolved": "26%"}, "refractive index": {"bar": "missed, with an error in a change of 4.1% among films, against a bar of 3.5% and 19% for predicting no change", "least_change_taken_as_resolved": "7%"}, "dielectric constant κ": {"bar": "missed, with an error in a change of 37% (45% among films), against a bar of 15% and 90% for predicting no change", "least_change_taken_as_resolved": "57%"}, "Tauc gap": {"bar": "missed, with an error in a change of 23%, against a bar of 9% and 39% for predicting no change", "least_change_taken_as_resolved": "26%"}, "mean bond length": {"bar": "missed, with an error in a change of 2.7% among films, against a bar of 2% and 22% for predicting no change", "least_change_taken_as_resolved": "4%"}, "mean coordination number": {"bar": "missed, with an error in a change of 13% (15% among films), against a bar of 10% and 69% for predicting no change", "least_change_taken_as_resolved": "17%"}}}, "atoms_in_the_cell": {"Hf": 12, "O": 69, "Ta": 18}, "density_g_per_cm3": 8.227, "youngs_modulus_gpa": 122.692, "mean_coordination": 5.967, "mean_bond_length_angstrom": 2.03, "formation_energy_ev_per_atom": -3.277, "bulk_modulus_gpa": 92.821, "shear_modulus_gpa": 47.938, "failures": [], "structure_from_the_learned_potential": {"cubic_cell_side_angstrom": 10.979, "positions_angstrom": {"Hf": [[3.592, 2.599, 7.433], [2.118, 4.938, 10.241], [8.441, 4.799, 4.022], [9.341, 8.465, 4.958], [6.751, 6.577, 9.459], [9.988, 7.339, 10.189], [3.414, 10.492, 9.926], [9.601, 1.072, 2.706], [8.521, 9.604, 8.127], [6.634, 0.891, 5.317], [4.924, 3.171, 10.484], [10.386, 4.139, 0.785]], "O": [[10.812, 1.908, 6.65], [1.437, 7.983, 6.567], [2.433, 2.712, 5.816], [6.167, 6.906, 0.434], [2.183, 6.243, 8.686], [2.536, 1.65, 3.19], [0.322, 5.949, 10.757], [7.936, 8.316, 6.527], [9.038, 7.596, 1.025], [4.366, 1.366, 9.175], [0.878, 10.585, 5.516], [0.734, 4.249, 7.337], [6.814, 6.024, 2.708], [5.521, 10.507, 10.184], [8.041, 8.098, 9.384], [6.947, 4.337, 5.235], [6.107, 1.581, 0.539], [0.567, 3.549, 10.0], [0.302, 10.91, 2.143], [3.419, 3.732, 9.19], [8.49, 1.46, 4.675], [9.86, 3.869, 4.996], [8.625, 5.676, 10.025], [9.171, 10.869, 0.809], [10.177, 9.369, 9.601], [8.704, 3.27, 10.962], [9.571, 10.331, 4.154], [10.621, 0.885, 9.657], [1.919, 1.774, 8.239], [0.173, 8.026, 4.066], [4.063, 7.357, 2.154], [2.395, 9.653, 2.597], [1.547, 6.694, 2.334], [6.267, 9.819, 7.784], [5.931, 6.853, 5.27], [3.885, 5.322, 0.244], [3.6, 2.625, 0.945], [6.205, 9.995, 5.059], [3.31, 8.733, 10.873], [6.673, 9.357, 1.271], [9.411, 6.426, 4.703], [6.688, 2.423, 9.03], [10.403, 6.87, 8.163], [0.646, 8.64, 0.516], [3.13, 10.559, 4.842], [1.53, 4.251, 1.173], [5.67, 2.016, 3.887], [5.854, 3.936, 1.337], [2.826, 10.166, 8.073], [8.075, 0.47, 6.92], [0.083, 1.5, 4.236], [7.508, 0.728, 2.294], [7.824, 0.082, 9.553], [5.703, 7.058, 7.795], [8.152, 3.228, 2.727], [7.93, 8.368, 3.546], [9.357, 3.16, 8.282], [1.01, 5.643, 5.406], [7.442, 5.193, 7.799], [6.147, 4.664, 9.863], [1.247, 4.049, 3.676], [9.992, 5.31, 2.465], [1.812, 0.1, 10.86], [9.945, 9.749, 6.687], [4.05, 8.596, 6.229], [5.34, 1.372, 6.848], [10.555, 2.442, 1.694], [3.966, 4.646, 2.956], [4.597, 4.309, 6.857]], "Ta": [[7.457, 7.71, 1.894], [0.3, 6.21, 3.67], [2.389, 8.236, 1.485], [5.94, 8.496, 6.235], [6.121, 0.618, 8.575], [0.687, 3.477, 5.476], [9.874, 0.494, 5.734], [5.005, 5.799, 1.736], [0.181, 2.313, 8.617], [6.052, 5.374, 6.518], [2.436, 9.569, 6.347], [7.195, 10.92, 0.449], [1.612, 0.145, 3.723], [0.932, 6.273, 7.337], [6.534, 2.451, 2.31], [0.016, 10.466, 0.078], [2.658, 3.404, 2.405], [8.03, 3.861, 9.33]]}}, "structure_relaxed_by_dft": {"cubic_cell_side_angstrom": 10.949, "positions_angstrom": {"Hf": [[3.58, 2.578, 7.403], [2.116, 4.928, 10.209], [8.405, 4.8, 4.004], [9.358, 8.434, 4.963], [6.722, 6.574, 9.44], [9.96, 7.327, 10.166], [3.406, 10.465, 9.909], [9.559, 1.067, 2.696], [8.506, 9.575, 8.115], [6.604, 0.908, 5.292], [4.924, 3.151, 10.437], [10.357, 4.128, 0.775]], "O": [[10.792, 1.899, 6.623], [1.403, 7.957, 6.537], [2.435, 2.696, 5.778], [6.169, 6.876, 0.457], [2.177, 6.236, 8.661], [2.528, 1.64, 3.156], [0.317, 5.93, 10.727], [7.915, 8.295, 6.515], [9.033, 7.587, 1.04], [4.349, 1.351, 9.151], [0.863, 10.555, 5.496], [0.719, 4.228, 7.328], [6.829, 5.978, 2.718], [5.512, 10.477, 10.182], [7.996, 8.102, 9.385], [6.935, 4.303, 5.237], [6.1, 1.586, 0.529], [0.566, 3.535, 9.977], [0.292, 10.87, 2.131], [3.407, 3.712, 9.167], [8.462, 1.462, 4.653], [9.841, 3.862, 4.961], [8.591, 5.683, 10.002], [9.133, 10.83, 0.811], [10.149, 9.344, 9.565], [8.667, 3.278, 10.925], [9.551, 10.297, 4.138], [10.578, 0.878, 9.63], [1.91, 1.77, 8.219], [0.195, 8.003, 4.039], [4.085, 7.357, 2.194], [2.392, 9.611, 2.608], [1.552, 6.653, 2.304], [6.216, 9.786, 7.756], [5.913, 6.827, 5.232], [3.856, 5.348, 0.258], [3.617, 2.62, 0.939], [6.185, 9.982, 5.022], [3.318, 8.699, 10.84], [6.641, 9.323, 1.312], [9.414, 6.398, 4.72], [6.664, 2.424, 8.992], [10.342, 6.858, 8.137], [0.656, 8.622, 0.51], [3.127, 10.557, 4.843], [1.527, 4.229, 1.159], [5.636, 2.019, 3.875], [5.846, 3.945, 1.303], [2.814, 10.131, 8.061], [8.037, 0.464, 6.902], [0.081, 1.497, 4.214], [7.471, 0.73, 2.293], [7.802, 0.078, 9.521], [5.685, 7.046, 7.759], [8.133, 3.222, 2.721], [7.932, 8.324, 3.569], [9.325, 3.156, 8.234], [1.044, 5.607, 5.398], [7.433, 5.208, 7.777], [6.121, 4.661, 9.822], [1.236, 4.055, 3.649], [9.959, 5.295, 2.458], [1.814, 0.116, 10.837], [9.929, 9.72, 6.679], [4.033, 8.56, 6.197], [5.319, 1.377, 6.828], [10.525, 2.425, 1.673], [3.97, 4.628, 2.973], [4.569, 4.299, 6.841]], "Ta": [[7.449, 7.686, 1.909], [0.312, 6.167, 3.658], [2.411, 8.194, 1.49], [5.927, 8.481, 6.197], [6.11, 0.606, 8.548], [0.69, 3.468, 5.458], [9.839, 0.492, 5.72], [4.995, 5.779, 1.743], [0.167, 2.311, 8.592], [6.024, 5.368, 6.501], [2.424, 9.538, 6.332], [7.165, 10.875, 0.457], [1.601, 0.14, 3.712], [0.912, 6.256, 7.322], [6.504, 2.456, 2.297], [0.021, 10.439, 0.092], [2.657, 3.394, 2.397], [8.002, 3.865, 9.288]]}}, "run_times": ["melt and quench on the learned potential PET-MAD-S 1.6 (with VASP's single points, to correct its pressure), 6 runs (96 to 99 atoms): 3,918 to 8,851 s each on 4 vCPUs (AMD EPYC, Intel Xeon).", "r²SCAN+rVV10 relaxation in VASP, 6 runs (96 to 99 atoms): 338 to 1,571 s each on 16 vCPUs (AMD EPYC, Intel Xeon).", "r²SCAN response to a field in VASP, 4 runs (96 to 99 atoms): 1,379 to 2,959 s each on 16 vCPUs (AMD EPYC, Intel Xeon).", "r²SCAN+rVV10 force constants in VASP, 4 runs (96 to 99 atoms): 521 to 605 s each on 16 vCPUs (AMD EPYC, Intel Xeon).", "r²SCAN+rVV10 elastic constants in VASP, 6 runs (96 to 99 atoms): 756 to 2,000 s each on 16 vCPUs (AMD EPYC, Intel Xeon).", "HSE06 levels in VASP, 4 runs (96 to 99 atoms): 270 to 343 s each on 16 vCPUs (AMD EPYC, Intel Xeon).", "r²SCAN optical spectrum in VASP, 4 runs (96 to 99 atoms): 455 to 3,308 s each on 16 vCPUs (AMD EPYC, Intel Xeon).", "r²SCAN response to a field in VASP (again, by damped steps, as the Born charges had missed their sum rule) (96 atoms): 2,935 s on 16 vCPUs (AMD EPYC)."]}